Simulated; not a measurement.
{"subject": "Diffusion of one Co adatom on Cu(111) under 1.5% of biaxial tension", "series": ["Adatoms on Cu(111) under 1.5% of biaxial tension, in which the adatom changes", "Co adatoms on Cu(111), under strain, in which the biaxial strain changes"], "substrate": "The cell has Cu₆₄ and one adatom, in 10.22 × 10.22 Å at 60°, and is 21.7 Å high. It was cut from the fcc crystal (a = 3.561 Å in r²SCAN+rVV10), with close-packed rows along x, and its lowest 32 atoms are held. The clean slab was relaxed in each semilocal method, also from one random shake, which found nothing lower by over 0.02 eV. No other reconstruction was tried, whatever the real face does.", "method": {"r²SCAN+rVV10": "Plane-wave PAW in the DFT code, with a cutoff of 510 eV (the middle of a smooth one), 3 × 3 k-points centred on Γ, Gaussian smearing of 0.15 eV extrapolated to zero, and a dipole correction. Spin is collinear, with a free moment. Each site and saddle is converged to 0.03 eV/Å on DFT's own forces, and each saddle's DFT curvature along its path is negative or nearly zero, unless a doubt says otherwise. Forces had an SCF tolerance of 1e-6 eV an atom, which is looser than the default. Each energy had the default, and the program's search for lower electronic states.", "PBEsol": "Converged in the same way at its own lattice constant (+0.1%), with a cutoff of 420 eV. Its points began at r²SCAN+rVV10's, and it had no search of its own for other sites or paths.", "RPBE": "Converged in the same way at its own lattice constant (+3.2%), with a cutoff of 420 eV. Its points began at r²SCAN+rVV10's, and it had no search of its own for other sites or paths.", "search": "The learned potential PET-OMat-S v1.0.0, corrected to this case's 9 r²SCAN+rVV10 points, proposed the structures. From 6 unlike places it found 2 sites and traced 1 path between sites, and 4 exchanges with one surface atom, of which DFT followed the lowest if it came within about 0.6 eV of the hops. Every energy here is DFT's, but which sites a saddle joins, and the stability of each point in other directions, rest on that corrected potential. An exchange that DFT didn't follow can still end far below the adatom's lowest site.", "left_out": "The energies have no zero-point or thermal part, and no spin–orbit coupling. The cell is neutral, and the surface has no defects but those named."}, "known_errors": ["No measurement on a strained, capped, alloyed or partly covered metal was compared. Against 87 measured barriers on flat faces, mostly of metals, r²SCAN+rVV10's median error is 26% (0.08 eV), more often too high than too low, which misses our mark of 20%. Between cases that share an adatom or a substrate and differ by over 0.1 eV, it has the right order in 169 of 186 pairs, with a mean error of 47% of the mean difference. The measurements have errors too, and those of different laboratories sometimes differ severalfold. On the 67 that all three have, the median errors are 25% in r²SCAN+rVV10, 26% in PBEsol and 19% in RPBE.", "Against 26 measured adsorption energies of metal atoms, nearly all on metals, r²SCAN+rVV10's median error is 26% (0.53 eV; always guessing the measured median gives 15%), and it binds too strongly in 21. That misses our mark of 10%.", "A harder search from other starts, begun on another potential, was made for 24 random cases of this sort. It changed none of 31 barriers by over 0.03 eV, and 2 more had a value in only one of the searches. Rearranged structures are only met by chance, and it met one over 0.1 eV below the usual search's lowest in 1 of those cases. In one its lowest site was 1.6 eV (20%) higher.", "In 15 random cases on flat metals, two more layers with a finer k-mesh and more vacuum changed barriers by a mean of 0.01 eV (2% of their mean size) and at most 0.03 eV, and adsorption energies by a mean of 0.04 eV (1% or less of their mean size) and at most 0.14 eV. In 1 case the larger cell gave no barrier. In one more the two cells' lowest sites were unlike structures, 2.8 eV apart.", "In 11 random cases on flat metals, a wider cell changed barriers by a mean of 0.01 eV (3% of their mean size) and at most 0.07 eV, and adsorption energies by a mean of 0.04 eV (1% of their mean size) and at most 0.11 eV. In one more the two cells' lowest sites were unlike structures, 1.1 eV apart."], "meanings": "An adsorption energy is from the clean slab and the free atom, and is negative where the atom binds. A barrier for hopping is the highest saddle on the lowest route that was found from the adatom's lowest site to a copy of it, less that site's energy. A structure counts as rearranged, and not as a site, if an atom of the slab has left its place, or if the adatom lies over 2 Å below where it would touch the slab from above (by covalent radii).", "energies_eV": {"barrier for hopping, in the easiest direction": {"r²SCAN+rVV10": 0.043, "PBEsol": 0.055, "RPBE": 0.047}, "adsorption energy": {"r²SCAN+rVV10": -3.147, "PBEsol": -3.335, "RPBE": -2.384}}, "agreement_between_methods": ["The barrier for hopping spans 0.012 eV among these 3 methods, or 25% of their mean size.", "The adsorption energy spans 0.951 eV among these 3 methods, or 32% of their mean size.", "They agree on the sign of each energy that more than one of them gives."], "rates_per_second": {"about": "At 25, 100, 250 and 400 °C, for crossing one copy of that saddle from the site that its barrier counts from, by transition-state theory with no tunnelling or recrossing. Every method takes r²SCAN+rVV10's prefactors, which treat the adatom alone, on a held slab, as a quantum harmonic oscillator. The prefactors haven't been checked against measurements, and an error of 0.1 eV in a barrier changes a rate 49-fold at 25 °C and 5.6-fold at 400 °C.", "hopping, in the easiest direction": {"prefactor": "2.2e12, 2.2e12, 2.1e12, 2.1e12 (from vibrations of 2.9, 2.9 and 5.9 THz at the site, and 3.9 and 5.8 THz across the saddle)", "note": "The barrier is under 3 kT from 25 °C in r²SCAN+rVV10, PBEsol and RPBE. The motion is then no longer by separate hops, and the rate is only a scale.", "r²SCAN+rVV10": "4.0e11, 5.6e11, 8.3e11, 1.0e12", "PBEsol": "2.5e11, 3.9e11, 6.3e11, 8.3e11", "RPBE": "3.5e11, 5.0e11, 7.6e11, 9.6e11", "fastest_over_slowest": "1.6, 1.5, 1.3, 1.2"}}, "routes_in_r²SCAN+rVV10": {"barrier for hopping, in the easiest direction": "Routes of this height span the whole plane. On the corrected potential one of them has 2 moves, of 1.5 and 1.5 Å, and advances by (-1.3, 2.2) Å."}, "sites_and_saddles_in_r²SCAN+rVV10": {"lowest site": {"place": "an fcc hollow (above no atom of the second layer)", "nearest_neighbours_A": "3 Cu at 2.37", "height_over_the_clean_slab's_outermost_atom_A": 1.8, "most_displaced_atom_of_the_slab": "Cu, by 0.05 Å", "adatom's_Bader_charge_e": 0.19, "adatom's_Hirshfeld_moment_muB": 2.13, "cell's_moment_muB": 2.18, "change_in_the_work_function_eV": -0.46, "atoms_around_the_adatom_A": "Co 0.00 0.00 0.00; Cu -1.32 -0.76 -1.81; Cu 1.32 -0.76 -1.81; Cu 0.00 1.52 -1.81; Cu 0.00 -2.93 -1.77; Cu 2.54 1.47 -1.77; Cu -2.54 1.47 -1.77; Cu 0.00 -1.47 -3.82; Cu -1.28 0.74 -3.82; Cu 1.28 0.74 -3.82"}, "saddle of the hop": {"energy_over_the_lowest_site_eV": 0.043, "place": "a bridge", "nearest_neighbours_A": "2 Cu at 2.31, 1 Cu at 2.67, 1 Cu at 2.77", "height_over_the_clean_slab's_outermost_atom_A": 1.78, "most_displaced_atom_of_the_slab": "Cu, by 0.13 Å", "adatom's_Bader_charge_e": 0.19, "adatom's_Hirshfeld_moment_muB": 2.14, "cell's_moment_muB": 2.14, "change_in_the_work_function_eV": -0.43, "adatom's_rough_share_of_the_motion_along_the_path": 0.98, "atoms_around_the_adatom_A": "Co 0.00 0.00 0.00; Cu -0.75 1.18 -1.85; Cu 0.64 -1.24 -1.85; Cu 1.79 1.03 -1.69; Cu -1.89 -1.09 -1.70; Cu 0.59 3.31 -1.77; Cu 3.16 -1.15 -1.77; Cu 0.58 0.34 -3.80; Cu -3.26 1.08 -1.77; Cu -0.69 -3.37 -1.77"}, "other site 1": {"energy_over_the_lowest_site_eV": 0.009, "place": "an hcp hollow (above an atom of the second layer)", "nearest_neighbours_A": "3 Cu at 2.37", "height_over_the_clean_slab's_outermost_atom_A": 1.81, "most_displaced_atom_of_the_slab": "Cu, by 0.05 Å", "adatom's_Bader_charge_e": 0.2, "adatom's_Hirshfeld_moment_muB": 2.13, "cell's_moment_muB": 2.18, "change_in_the_work_function_eV": -0.46, "atoms_around_the_adatom_A": "Co 0.00 0.00 0.00; Cu -1.32 0.76 -1.81; Cu 0.00 -1.52 -1.81; Cu 1.32 0.76 -1.81; Cu -2.54 -1.47 -1.78; Cu 0.00 2.94 -1.78; Cu 2.55 -1.47 -1.78; Cu 0.00 0.00 -3.83"}}, "clean_surface": {"work_function_eV": {"r²SCAN+rVV10": 4.88, "PBEsol": 4.89, "RPBE": 4.53}, "top_layer's_d_band_centre_from_the_Fermi_level_eV": {"r²SCAN+rVV10": {"Cu": -2.57}}}, "free_atom": {"moment_muB": {"r²SCAN+rVV10": 3.0, "PBEsol": 3.0, "RPBE": 3.0}}, "run_times": ["r²SCAN+rVV10 relaxation of a bulk metal in the DFT code (1 atoms): 8 s on 8 vCPUs (AMD EPYC).", "r²SCAN+rVV10 relaxation of a clean slab (64 atoms): 277 s on 16 vCPUs (AMD EPYC).", "search for sites and paths on the learned potential PET-OMat-S v1.0.0 (65 atoms): 136 s on 8 vCPUs (AMD EPYC).", "r²SCAN+rVV10 single points that steer the search in the DFT code, 3 runs (65 atoms): 402 to 810 s each on 16 vCPUs (AMD EPYC, AMD EPYC 9755).", "search for sites and paths on the learned potential PET-OMat-S v1.0.0, corrected to the DFT points so far, 2 runs (65 atoms): 79 to 95 s each on 8 vCPUs (AMD EPYC, Intel Xeon).", "r²SCAN+rVV10 points that settle a minimum, and its search for lower states, in the DFT code, 2 runs (65 atoms): 418 to 637 s each on 16 vCPUs (Intel Xeon, Intel Xeon 6975P-C).", "r²SCAN+rVV10 points that settle a saddle, and its search for lower states, in the DFT code (65 atoms): 1,597 s on 16 vCPUs (Intel Xeon).", "r²SCAN+rVV10 single point of a clean slab, with the search for lower states, in the DFT code (64 atoms): 477 s on 16 vCPUs (Intel Xeon).", "r²SCAN+rVV10 states of a free atom in the DFT code (1 atoms): 152 s on 8 vCPUs (AMD EPYC).", "r²SCAN+rVV10 single points for the adatom's vibrations in the DFT code, 2 runs (65 atoms): 1,492 to 2,593 s each on 16 vCPUs (Intel Xeon, Intel Xeon 6975P-C).", "PBEsol relaxation of a bulk metal in the DFT code (1 atoms): 7 s on 8 vCPUs (AMD EPYC).", "PBEsol relaxation of a clean slab, 2 runs (64 atoms): 25 to 278 s each on 16 vCPUs (AMD EPYC).", "PBEsol single point of a clean slab, with the search for lower states, in the DFT code (64 atoms): 299 s on 16 vCPUs (AMD EPYC).", "PBEsol states of a free atom in the DFT code (1 atoms): 26 s on 8 vCPUs (AMD EPYC).", "PBEsol points that settle a minimum, and its search for lower states, in the DFT code, 2 runs (65 atoms): 403 to 601 s each on 16 vCPUs (Intel Xeon).", "PBEsol points that settle a saddle, and its search for lower states, in the DFT code (65 atoms): 2,563 s on 16 vCPUs (Intel Xeon).", "RPBE relaxation of a bulk metal in the DFT code (1 atoms): 6 s on 8 vCPUs (AMD EPYC).", "RPBE relaxation of a clean slab, 2 runs (64 atoms): 23 to 258 s each on 16 vCPUs (AMD EPYC).", "RPBE single point of a clean slab, with the search for lower states, in the DFT code (64 atoms): 257 s on 16 vCPUs (AMD EPYC).", "RPBE states of a free atom in the DFT code (1 atoms): 30 s on 8 vCPUs (AMD EPYC).", "RPBE points that settle a minimum, and its search for lower states, in the DFT code, 2 runs (65 atoms): 290 to 349 s each on 16 vCPUs (AMD EPYC, Intel Xeon).", "RPBE points that settle a saddle, and its search for lower states, in the DFT code (65 atoms): 1,279 s on 16 vCPUs (AMD EPYC)."]}